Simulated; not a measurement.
{"formula": "ScAu5Zn4", "space_group": "P4/mmm", "property": "optical response and colour of a metal", "method": {"name": "r²SCAN", "program": "dft", "known_error": "In our tests on 21 metals, its reflectance near 633 nm missed the measured one by 4 percentage points in the median, but by 19 to 28 in copper, TiN and AuAl₂, and in an earlier test by 38 in VN."}, "notes": ["The spectrum is that of independent particles, without local fields or spin–orbit coupling. The free electrons' damping isn't calculated, but taken as 0.1 eV. The transitions between bands are smeared by 0.1 eV, and their lifetimes, which would smooth peaks and dips, are left out.", "A reflectance is a flat surface's at normal incidence, and the colour is that of its mirror reflection in daylight. They and ε are means over polarisations. The film is free-standing and has that mean ε, and the sunlight is AM1.5G. The sphere is far smaller than the wavelength, and a value for a range is a mean over photon energy. The dip is the lowest clear local minimum from 390 to 750 nm, and its place is only rough.", "r²SCAN puts the filled d bands of Au too high, so any transitions from them begin too low, in a true metal by some tenths of an eV.", "The lowest plasmon is taken as the first energy at which ε₁ rises through zero with an ε₂ under 2, or under 5 if that zero is sharp. The strongest peak of energy loss can lie far higher. Over 8 eV ε₁ often grazes zero, so the plasmon can be many eV wide, and another zero could have counted. Its energy hasn't been tested against measurement."], "values": {"unscreened_plasma_energy_of_free_electrons_eV": 6.89, "least_unscreened_plasma_energy_over_polarisations_eV": 5.39, "polarisation_of_plasmon_and_onset": "across c", "lowest_plasmon_eV": 11.72, "interband_onset_eV": null, "reflectance_percent": {"450 nm": 58, "550 nm": 62, "633 nm": 69, "650 nm": 71}, "permittivity_at_633_nm": {"ε1": -11, "ε2": 12}, "dip_in_reflectance": {"wavelength_nm": 490, "reflectance_percent": 57}, "interband_ε2": {"0.5 eV": 156, "0.75 eV": 54, "1 eV": 26, "1.25 eV": 14, "1.5 eV": 9.7, "2 eV": 12, "3 eV": 11, "5 eV": 4.4}, "plasmonic_quality_−ε1/ε2_at_633_nm": 0.89, "colour_CIELAB": {"L*": 83, "a*": 5, "b*": 4, "C*": 6}, "sunlight_absorbed_by_an_opaque_piece_percent": 23, "daylight_through_a_10_nm_film_percent": 32, "width_of_hyperbolic_range_eV": 0.0, "absorption_of_a_small_sphere_in_water_um2_per_um3": {"400 to 700 nm": 19, "700 to 1350 nm": 2.5}, "mean_interband_ε2_from_800_to_2500_nm": 40}, "structure": {"cell": {"a": 3.196, "c": 15.986}, "sites": [["Sc", "1a", 0, 0, 0], ["Au", "1d", 0.5, 0.5, 0.5], ["Au", "2h", 0.5, 0.5, 0.1137], ["Au", "2h", 0.5, 0.5, 0.3076], ["Zn", "2g", 0, 0, 0.2112], ["Zn", "2g", 0, 0, 0.4044]], "relaxed_in": "r²SCAN", "starting_structure": "a calculated one from the Alexandria database"}, "ground_state": {"method": "r²SCAN", "program": "dft", "energy_above_hull_meV_per_atom": 46, "magnetic_order": "none"}, "notes_on_the_results": {"notes": ["The free electrons' plasma energy is 6.89 eV (7.5 across c and 5.4 along c). The plasmon is given for light polarised across c, where the crystal conducts best. That polarisation's ε₁ first rises through zero at 7.92 eV, but with an ε₂ of 3.5 that is too damped to count as a plasmon. With such a loss a zero counts only if its width is under a fifth of its energy, and this one's width is more than that energy. The lowest zero that is sharp, or has little loss, is the plasmon at 11.72 eV.", "Up to 8 eV, the mean ε₂ of the transitions between bands has a local peak of 13 at 2.6 eV. For light polarised across c, the ε₂ of the transitions between bands is already over 1 at 0.3 eV, the lowest energy that is looked at, so no onset is given. A clear window, in which it stays under 1 just above the plasmon, is looked for only where the plasmon lies under 5 eV.", "At 633 nm, by axis, ε is −9.6 + 15i across c and −13 + 6.8i along c. Depending on the polarisation, it reflects 65% across c and 79% along c, a contrast of 14 points.", "The absorption of a small sphere of it in water has no strong, clear peak between 0.5 and 5 eV, but rises to 90 μm² per μm³ by 5 eV. The sphere's plasmon needs ε₁ near −3.5 and a small ε₂.", "From 6.19 eV to 6.36 eV, ε₁ is negative for one polarisation and positive for another, and that is the widest of several such stretches. But to count as hyperbolic it has to be larger in size than ε₂ in both, and no such range is 0.05 eV wide. Within that stretch it comes nearest at 6.28 eV, where ε is −0.71 + 4.2i across c and 0.21 + 4.9i along c."]}, "run_times": {"this_property": ["r²SCAN single point with independent-particle optics (10 atoms, 392 k-points, 135 bands, k·p interpolation between the k-points): 1.7 min on 4 vCPUs (AMD EPYC)."]}}